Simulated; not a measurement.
{"formula": "Rb2HgNbBr6", "space_group": "R-3m", "property": "Bader charges", "method": {"name": "r²SCAN+rVV10, with Bader's analysis of the density", "program": "our DFT code", "known_error": "In our tests on over 100 crystals, our DFT code's and VASP's mean charges of an element differed by 0.01 e in the median, and by about 0.3 e at most, in perchlorates, where our DFT code's match a calculation with all the electrons."}, "notes": ["A Bader charge is not an oxidation state: in a salt it's usually smaller, and in an alloy it also counts how the atoms share the space.", "Our own script averages the atoms' charges, and gives any maximum of the density on a bond between two like atoms of a non-metal or metalloid to those atoms.", "The values leave out spin–orbit coupling.", "The remaining notes are on the crystal's structure and ground state.", "Without a U, the gap in r²SCAN+rVV10 of a compound with moments on an open d shell can be several times too narrow.", "r²SCAN+rVV10 can choose the wrong magnetic order, or give one to a crystal that really has none."], "caution": "The crystal's structure or ground state is in some doubt; see the notes after the results.", "values": {"mean_charges_e": {"Rb": 0.88, "Hg": 0.01, "Nb": 1.96, "Br": -0.62}, "mean_basin_volumes_Å3": {"Rb": 28.9, "Hg": 44.3, "Nb": 13.2, "Br": 37.3}}, "structure": {"cell": {"a": 7.367, "c": 53.195}, "sites": [["Rb", "6c", 0, 0, 0.1416], ["Rb", "6c", 0, 0, 0.3087], ["Hg", "6c", 0, 0, 0.4162], ["Nb", "3a", 0, 0, 0], ["Nb", "3b", 0, 0, 0.5], ["Br", "18h", 0.1639, 0.8361, 0.0284], ["Br", "18h", 0.1641, 0.8359, 0.4716]], "relaxed_in": "r²SCAN+rVV10", "starting_structure": "a calculated one from the Alexandria database"}, "ground_state": {"method": "r²SCAN+rVV10", "program": "our DFT code", "energy_above_hull_meV_per_atom": 113, "magnetic_order": "ferromagnetic", "kind_of_order_is_decided_in_this_method": false}, "notes_on_the_results": {"notes": ["The basins leave out 19% of the cell, where the density is under 0.001 electrons per bohr³.", "The remaining notes are on the crystal's structure and ground state.", "The crystal's strongest bonds, judged by their lengths, formed layers before its relaxation, and now form a three-dimensional network.", "The magnetic order is undecided, since the lowest states are too close to rank with confidence. The spins lie 7.3 Å or more apart and hardly couple, so they would be paramagnetic at all but the lowest temperatures.", "A distortion to a lower symmetry strains the crystal by up to 2.4% and shifts atoms by up to 0.10 Å, which is averaged out in the structure that is given."]}, "run_times": {"this_property": ["Our DFT code, r²SCAN+rVV10 single point with Bader charges (20 atoms, 50 k-points, spin-polarised): 2.5 min on 16 vCPUs (Intel Xeon)."]}}